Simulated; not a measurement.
{"formula": "CuInZrTe2Se", "space_group": "Cmcm", "property": "electric field gradients and quadrupole couplings", "method": {"name": "r²SCAN+rVV10", "program": "dft", "known_error": "In our tests on 74 crystals, 83 quadrupole couplings of various elements lay typically 10% from the measured ones, and within 25% four times in five, though small ones can be far off."}, "notes": ["The gradients are for atoms at rest. Vzz is the tensor's principal value of largest size. A coupling is the size of eQVzz/h, for the isotope's tabulated quadrupole moment Q (Stone, IAEA, INDC(NDS)-0833, 2021).", "Spin–orbit coupling is left out, which can move the gradients at and beside In and Te. In our tests it moved some heavy elements' by next to nothing, and Bi's in Bi₂Se₃ by over half.", "The remaining notes are on the crystal's structure and ground state.", "r²SCAN+rVV10 puts Cu's and Ag's filled d levels too high, so such a compound's gap is typically 0.6 to 1.1 eV too narrow, and can close."], "caution": "Some of these results are doubtful; see the notes after them.", "values": {"sites": {"Cu": {"Vzz_1e21_V_per_m2": 1.7, "asymmetry": 0.55, "Vzz_axis": "along c", "isotope": "63Cu", "quadrupole_coupling_size_MHz": 9.05, "highest_NQR_line_MHz": 4.75}, "In": {"Vzz_1e21_V_per_m2": -1.8, "asymmetry": 0.43, "isotope": "115In", "quadrupole_coupling_size_MHz": 33.6, "highest_NQR_line_MHz": 5.52}, "Zr": {"Vzz_1e21_V_per_m2": -3.16, "asymmetry": 0.04, "isotope": "91Zr", "quadrupole_coupling_size_MHz": 13.5, "highest_NQR_line_MHz": 4.04}, "Te": {"Vzz_1e21_V_per_m2": 9.07, "asymmetry": 0.36}, "Se": {"Vzz_1e21_V_per_m2": -5.8, "asymmetry": 0.53}}}, "structure": {"cell": {"a": 3.981, "b": 14.814, "c": 10.257}, "sites": [["Cu", "4c", 0, 0.4701, 0.25], ["In", "4c", 0, 0.7334, 0.25], ["Zr", "4a", 0, 0, 0], ["Te", "8f", 0, 0.361, 0.0542], ["Se", "4c", 0, 0.0653, 0.25]], "relaxed_in": "r²SCAN+rVV10", "starting_structure": "a calculated one from the Open Quantum Materials Database"}, "ground_state": {"method": "r²SCAN+rVV10", "program": "dft", "energy_above_hull_meV_per_atom": 61, "magnetic_order": "none"}, "notes_on_the_results": {"notes": ["By Löwdin's projections, Cu's d orbitals hold 9.77 electrons, and dxy + dx²−y² − (dxz + dyz)/2 − dz² is +0.03, with z along the axis of Vzz. These counts move charge from anions to cations, so they compare only between sites with like neighbours, and to about 0.03 electron. A positive imbalance makes Vzz more positive, but uneven p orbitals, which aren't counted, often outweigh it.", "At In, Zr, Te and Se, a coarser mesh of k-points may change the gradient by up to a quarter, or by 0.04 × 10²¹ V/m² where it is small."]}, "run_times": {"this_property": ["r²SCAN+rVV10 single point with electric field gradients, 2 runs (12 atoms): 19 s (320 k-points) and 33 s (800 k-points) on 16 vCPUs (AMD EPYC).", "r²SCAN+rVV10 single point (12 atoms, 320 k-points): 24 s on 16 vCPUs (AMD EPYC).", "Together these used 20 vCPU-minutes."]}}